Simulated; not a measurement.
{"formula": "CdS", "space_group": "F-43m", "property": "a dopant's or impurity's charge states, levels and formation energy", "of": {"defect": "interstitial Au"}, "series": ["Guests between the atoms in CdS (F-43m)", "Au between the atoms in different crystals"], "results": {"r²SCAN": {"method": {"name": "r²SCAN supercell at one k-point, searched from several starting structures in PBEsol, corrected for its size, and set against HSE06's band edges, with the energies of the states that are stable or nearly so from a larger supercell of 128 atoms", "program": "VASP 6.6.1 for the supercells and the alignment of the band edges, and our DFT code for the host's permittivities, gap in HSE06 and competing phases, with our own scripts for the search, the relaxations and the size correction", "known_error": "As it's run here, against 10 measured levels of interstitials (all in Si or Ge), this method was 0.08 eV off on average, or 7% of the gap (18% at worst), where guessing mid-gap is 27% off. Any that it didn't find in the gap (2) count as at its edge. That passed our mark. As it's run here, against 33 measured levels of 4d and 5d metals on a site (21 in Si or Ge), this method was 0.18 eV off on average, or 14% of the gap (35% at worst), and mostly too high, where guessing mid-gap is 26% off. Any that it didn't find in the gap (5) count as at its edge. That passed our mark. The tests of the method as it's run here weren't blind: the calculation, and our rules for which values count, were refined after results on those cases had been seen, though nothing was fitted to them. Formation energies were checked only for 8 interstitial 3d metals in Si, and were 0.43 eV (16%) from measured ones on average, and mostly too low.", "formation_energies": "They are VASP's, all lowered by 0.05 eV, which is our DFT code's difference from it on single points at a charge of +1, each with its own elements. That is because VASP's PAW files here are lighter."}, "values": {"host_band_gap_in_HSE06_eV": 2.11, "stable_charges": [1, 0], "transition_levels": [{"charges": "+1/0", "rests_on": "a hydrogen-like model with r²SCAN's band mass", "above_valence_band_eV": 2.08, "below_conduction_band_eV": 0.03, "kind": "shallow donor"}], "formation_energy_with_fermi_level_at_valence_band_top_eV": {"+2": 0.69, "+1": -0.02, "0": 2.06}, "formation_energy_with_fermi_level_in_mid_gap_eV": 1.03, "growth_for_these_energies": {"favours_the_defect": "most", "chemical_potentials_from_elements_at_0_K_eV": {"Au": 0.0}, "in_equilibrium_with": ["elemental Au"]}}, "bader_charges": {"method": "Bader's partition of r²SCAN's density in our DFT code, on VASP's structures and spins, in units of e. They are usually much smaller than formal charges.", "by_the_cell's_charge": {"+1": {"guest": 0.02, "nearest_neighbours": [{"element": "Cd", "count": 1, "mean_charge": 0.88, "in_the_perfect_crystal": 0.94}, {"element": "S", "count": 2, "mean_charge": -0.77, "in_the_perfect_crystal": -0.94}]}}}, "second_code": {"method": "Our DFT code repeated the stable states in r²SCAN as single points on VASP's structures and spins, with its own PAW files and its own energies of the elements. It then searched each for a lower electronic state, with the spin free and the atoms held. The structures, the band edges, any change in a larger supercell and any hydrogen-like estimate are taken from the first calculation, so those aren't checked.", "formation_energy_from_the_elements_in_mid_gap": {"VASP_eV": 1.07, "dft_eV": 1.03, "difference_as_percent": -4.3}, "search_by_charge": {"+1": "It found no state more than 0.05 eV lower."}}}, "HSE06": {"method": {"name": "HSE06 supercell at one k-point, with the atoms relaxed from where r²SCAN left them after a search in PBEsol, and corrected for its size, with r²SCAN's changes of energy in a larger supercell of 128 atoms", "program": "Our DFT code, after the semilocal runs in VASP 6.6.1, with our own scripts for the search, the relaxations and the size correction", "known_error": "As it's run here, against 9 measured levels of interstitials (all in Si or Ge), this method was 0.13 eV off on average, or 12% of the gap (28% at worst), where guessing mid-gap is 26% off. Any that it didn't find in the gap (2) count as at its edge. That missed our pass mark, since it lacked over a fifth of the levels. It gave no value for 1 more. As it's run here, against 33 measured levels of 4d and 5d metals on a site (21 in Si or Ge), this method was 0.12 eV off on average, or 10% of the gap (32% at worst), and mostly too high, where guessing mid-gap is 26% off. Any that it didn't find in the gap (6) count as at its edge. That passed our mark. The tests of the method as it's run here weren't blind: the calculation, and our rules for which values count, were refined after results on those cases had been seen, though nothing was fitted to them."}, "values": {"host_band_gap_eV": 2.11, "stable_charges": [1, 0], "transition_levels": [{"charges": "+1/0", "rests_on": "a hydrogen-like model with r²SCAN's band mass", "above_valence_band_eV": 2.08, "below_conduction_band_eV": 0.03, "kind": "shallow donor"}]}}, "DD-RSH-CAM": {"method": {"name": "DD-RSH-CAM supercell at one k-point, with the atoms relaxed from where r²SCAN left them after a search in PBEsol, and corrected for its size, with r²SCAN's changes of energy in a larger supercell of 128 atoms", "program": "Our DFT code, after the semilocal runs in VASP 6.6.1, with our own scripts for the search, the relaxations and the size correction", "known_error": "As it's run here, against 9 measured levels of interstitials (all in Si or Ge), this method was 0.23 eV off on average, or 20% of the gap (54% at worst), and mostly too high, where guessing mid-gap is 26% off. Any that it didn't find in the gap (2) count as at its edge. That missed our pass mark, since it lacked over a fifth of the levels. It gave no value for 1 more. As it's run here, against 31 measured levels of 4d and 5d metals on a site (21 in Si or Ge), this method was 0.17 eV off on average, or 13% of the gap (32% at worst), and mostly too high, where guessing mid-gap is 25% off. Any that it didn't find in the gap (6) count as at its edge. That passed our mark. It gave no value for 2 more. The tests of the method as it's run here weren't blind: the calculation, and our rules for which values count, were refined after results on those cases had been seen, though nothing was fitted to them."}, "values": {"host_band_gap_eV": 2.68, "stable_charges": [1, 0], "transition_levels": [{"charges": "+1/0", "rests_on": "a hydrogen-like model with r²SCAN's band mass", "above_valence_band_eV": 2.65, "below_conduction_band_eV": 0.03, "kind": "shallow donor"}]}}}, "agreement": "The functionals r²SCAN, HSE06 and DD-RSH-CAM agree that this defect can turn positive (a donor level), and that it is stable at a charge of +1 and 0. A level counts here however deep it is, and needn't dope the crystal. The one level that can be compared is (+1/0): r²SCAN, HSE06 and DD-RSH-CAM make it shallow by the same hydrogen-like model, and differ by under 1% of the gap. These results aren't independent: the hybrids start from r²SCAN's structures and spins, or from each other's, and try no other charge, and r²SCAN takes HSE06's band edges.", "formation_energy_from_the_elements_in_mid_gap": {"about": "The guest comes from its element at 0 K, and any atom that it replaces returns to its own, so no compound limits their chemical potentials. The Fermi level is in the middle of HSE06's gap, and each method has its own lowest charge there. The elements have r²SCAN's structures and magnetic orders in each method, but for weak moments and moves worth under 0.05 eV, and any change that r²SCAN found in a larger supercell is added in each. Unless it's noted otherwise, the r²SCAN and rev-vdW-DF2 values are VASP's, shifted by our DFT code's difference from it on single points in r²SCAN. The HSE06 value comes from the same code and supercells as its levels, with no dispersion forces. The rev-vdW-DF2 value comes from single points in VASP on r²SCAN's structures and spins, at each charge within 0.5 eV of the lowest in r²SCAN. HSE06's and rev-vdW-DF2's formation energies haven't been checked against measurements.", "r²SCAN": {"program": "VASP, shifted towards our DFT code", "charge": 1, "energy_eV": 1.03}, "HSE06": {"program": "our DFT code", "charge": 1, "energy_eV": 1.09, "by_charge_with_fermi_level_at_valence_band_top_eV": {"+1": 0.04}}, "rev-vdW-DF2": {"program": "VASP, shifted towards our DFT code", "charge": 1, "energy_eV": 1.14}, "agreement": {"on_the_sign": "they agree", "spread_eV": 0.11, "spread_as_percent_of_the_mean_size": 10}}, "explaining_quantities": {"about": "These are for the first supercell, and the charges that came out stable, except those whose energy is only an estimate. Each functional relaxes from the last one's structure, and stops once it's predicted to gain under 8 meV more (16 in r²SCAN, after its first step), so distances may be a few hundredths of an Å off its own minimum, or still the last one's. One k-point can split bonds that should be equal, by as much as 6% for a soft centre in a narrow gap, and so a splitting of that size doesn't show a real distortion. A guest's move off its site may be false too. Orbitals are Kohn–Sham ones at the supercell's one k-point, which misses the band edges, and count from that functional's own valence-band top with no correction for the cell's charge, so they aren't transition levels. The nearest atoms needn't all be bonded.", "host_band_edges_on_r²SCAN's_structure_with_the_mean_potentials_aligned": {"r²SCAN": {"valence_band_top_eV": 0.0, "conduction_band_bottom_eV": 1.53}, "HSE06": {"valence_band_top_eV": -0.39, "conduction_band_bottom_eV": 1.72}}, "host_static_permittivity_in_r²SCAN_principal_values": [9.1, 9.1, 9.1], "r²SCAN": {"moments_and_shares": "within VASP's atomic spheres", "by_charge": {"+1": {"no_atom_moved_in_this_functional": true, "nearest_atoms_Å": {"S": [2.29, 2.31], "Cd": [2.63, 3.26]}, "largest_move_of_a_host_atom_Å": 1.02, "the_cell's_moment_μB": 0, "highest_filled_orbital": {"eV": -0.1, "percent_on_the_guest": 2}, "lowest_empty_orbital": {"eV": 2.43, "percent_on_the_guest": 2}}}}, "HSE06": {"moments_and_shares": "Hirshfeld's and Voronoi's, in our DFT code", "by_charge": {"+1": {"nearest_atoms_Å": {"S": [2.29, 2.31], "Cd": [2.65, 3.28]}, "largest_move_of_a_host_atom_Å": 1.02, "the_cell's_moment_μB": 0, "highest_filled_orbital": {"eV": -0.13, "percent_on_the_guest": 1}, "lowest_empty_orbital": {"eV": 3.04, "percent_on_the_guest": 1}}}}, "DD-RSH-CAM": {"moments_and_shares": "Hirshfeld's and Voronoi's, in our DFT code", "by_charge": {"+1": {"nearest_atoms_Å": {"S": [2.29, 2.31], "Cd": [2.65, 3.27]}, "largest_move_of_a_host_atom_Å": 1.01, "the_cell's_moment_μB": 0, "highest_filled_orbital": {"eV": -0.15, "percent_on_the_guest": 1}, "lowest_empty_orbital": {"eV": 3.65, "percent_on_the_guest": 1}}}}}, "structure": {"host": {"relaxed_in": "r²SCAN", "relaxed_by": "our DFT code", "cell": {"a": 5.878}, "sites": [["Cd", "4a", 0, 0, 0], ["S", "4c", 0.25, 0.25, 0.25]], "starting_structure": "a measured one from the Crystallography Open Database"}, "defect_in_r²SCAN": {"supercell_vectors_Å": [[-8.816, 0.0, 8.816], [0.0, 8.816, 8.816], [-8.816, 8.816, 0.0]], "the_16_nearest_atoms_from_the_guest_by_charge_Å": {"+1": [["S", 1.63, 0.08, 1.61], ["S", -1.62, -0.03, -1.64], ["Cd", -0.14, -2.62, -0.16], ["Cd", -0.11, 1.42, 2.94], ["Cd", 2.95, 1.41, -0.14], ["Cd", -3.05, 1.38, -0.04], ["Cd", -0.01, 1.38, -3.07], ["S", -1.54, 2.83, 1.4], ["S", 1.41, 2.83, -1.56], ["S", -1.68, -3.29, 1.54], ["S", 1.56, -3.3, -1.7], ["Cd", -0.06, 4.29, -0.08], ["Cd", -3.02, -1.55, 2.88], ["Cd", 2.92, -1.72, 2.9], ["Cd", 2.91, -1.55, -3.05], ["S", -1.53, -0.14, 4.34]]}}}, "notes": {"on all the methods": ["Charges from +3 to −1 were calculated, in a supercell of 54 atoms whose images lie 12.5 Å apart. There, at one mean-value k-point, away from Γ, VASP relaxed 62 defect structures with PBEsol, and then, with r²SCAN, the best at each charge that the defect held. A relaxation stops, often at its first step in the second functional, once it is predicted to gain under 4 meV more in the first or 8 meV in the second (16 after its first step), and that gain is counted. One that runs out of steps may have up to 50 meV left. The size correction (after Kumagai and Oba) uses a static permittivity of 9.1. Of the structures in PBEsol, 36 began from random places, at charges of +2 and +1, and nine of these came to no usable end. An earlier best structure at each such charge was also relaxed further in PBEsol, towards a tolerance of 0.2 meV. Where PBEsol left other forms near the best there, the lowest few were relaxed in r²SCAN too. Last, six in PBEsol began from the best structure of a nearby charge. That stage found no clearly lower state that is counted.", "Only its likeliest places and some random ones were calculated, so a lower one may have been missed.", "A guest that takes a host atom's site, and leaves that atom between the others, can count as this defect too, but the search often misses such forms. The values aren't compared with those of the two as separate defects, which may cost less.", "Only the nearest neighbours are listed, so longer bonds may be left out.", "Every value leaves out spin–orbit coupling, which in r²SCAN narrows the host's gap by 0.02 eV (1%). It is strong in the 5d shell of Au, so any level or spin that involves that shell is less sure.", "The host was relaxed with its symmetry kept. On a coarser k-mesh that both codes took, VASP's gap with the supercell's PAW files differs from our DFT code's in HSE06 by −0.006 eV (−0.3%), and in DD-RSH-CAM by +0.008 eV (+0.3%).", "DD-RSH-CAM's share of exact exchange comes from the electronic permittivity in r²SCAN, and wasn't made self-consistent. Fitted to the screening in the random-phase approximation on r²SCAN's bands, its inverse range is 1.23 Å⁻¹.", "The search can still miss a lower structure. In 91 settled defects of a random sample, twelve further random starting structures at each charge that they held lowered the least energy at some Fermi level by over 0.1 eV in 11, in r²SCAN's first supercell. The median of those falls was 0.4 eV (17% of the gap), and the largest 1.9 eV. Counting unstable charges too, 27 of 424 states fell by over 0.1 eV. This record's search had one more round than was tested there, and how often that still misses a structure wasn't measured.", "To scale any error here, 0.1 eV is 4.7% of this crystal's gap in HSE06. The tests and other runs of ours that the methods' notes cite mostly used earlier builds of the programs."], "on r²SCAN": ["Aligned by the mean electrostatic potential, HSE06's valence-band top lies 0.39 eV below r²SCAN's, and its conduction-band bottom 0.19 eV above r²SCAN's, whose gap is 1.53 eV with the supercell's settings. Unless it is said below, a deep level stays put while those edges move, so its depth changes by that edge's shift.", "With r²SCAN, VASP also relaxed the states that are stable or nearly so in a larger supercell, of 128 atoms whose images lie 16.6 Å apart, and corrected them likewise. That changed their energies by −0.04 eV at +1. The results include those changes, while the structures are the first cell's. Any other charge takes the change of the nearest one that was repeated. Counting from the valence-band top, the first cell alone gave (+1/0) shallow, about 0.027 eV from the conduction-band bottom by a hydrogen-like model.", "The level (+1/0) is shallow: no deeper state of its electron was found by a search that began in PBEsol, and a hydrogen-like model with a calculated band mass of 0.17 free-electron masses binds it by roughly 0.027 eV.", "At a charge of +1, it has 2 S at 2.30 Å and 1 Cd at 2.63 Å, and one Cd atom has moved 1.0 Å away from it.", "Where Au has a partly filled d or f shell, its levels are less sure, since r²SCAN misplaces such a shell.", "With the Fermi level at the valence-band top, the formation energy is 1.24 eV at a charge of +3 and 5.36 eV at −1. By these runs those charges are never stable, and in a larger cell the defect may not keep them.", "With the Fermi level less than 0.02 eV above the valence-band top its energy is below zero, so it would form until it had pushed the Fermi level back.", "At a charge of +2, where it isn't stable, the last carriers may be the band's own, which only so small a cell holds near the defect.", "The chemical potentials rest on energies at 0 K in r²SCAN, by our DFT code, of the elements, the host and any competing phases, each relaxed within its symmetry and searched for lower magnetic states in small cells. Those phases were picked from lists of known and predicted crystals by earlier calculations and learned potentials' estimates, so one may have been missed. Unmeasured cells that seem to be only the host with a little of the guest weren't counted."], "on HSE06": ["Our DFT code then relaxed the perfect cell and six of the defect's structures in HSE06, on the same lattice. The perfect cell's atoms hardly moved. The valence-band top is the perfect cell's highest level, moved by HSE06's step from its k-point to the true top, and the gap of 2.1 eV is HSE06's by our DFT code.", "At each structure's end our DFT code searched for a lower electronic state, with the net spin free. The atoms were held in that search, so it can miss a state that is lower only once they have moved. For the states that count it found none more than 0.03 eV lower.", "With r²SCAN, VASP also relaxed the states that are stable or nearly so in a larger supercell, of 128 atoms whose images lie 16.6 Å apart, and corrected them likewise. That changed their energies by −0.04 eV at +1. HSE06 wasn't run in that cell, and its energies at those charges are given the same changes. Any other charge takes the change of the nearest one that was repeated.", "As the Fermi level rises through the gap, the defect's charge goes from +1 to 0. (+1/0) is shallow: no deeper state of its electron was found, and a hydrogen-like model with a calculated band mass of 0.17 free-electron masses binds it by roughly 0.027 eV. No negative state was found to be stable in the gap.", "Counting from the valence-band top, the study from r²SCAN's energies, in the same gap, has (+1/0) shallow, about 0.027 eV from the conduction-band bottom by a hydrogen-like model.", "At a charge of +1, it has 2 S at 2.30 Å and 1 Cd at 2.65 Å, and one Cd atom has moved 1.0 Å away from it.", "The defect's own relaxation in HSE06 gained 0.10 eV at +3, 0.06 eV at +2, 0.01 eV at +1, 0.00 eV at 0 and 0.01 eV at −1.", "Where Au has a partly filled d or f shell, its levels are less sure, since its starting structures and spins come from semilocal functionals, and a hybrid too can misplace such a shell.", "These further numbers aren't settled. Another state at a charge of 0 isn't counted, since some of the charge is in a band. If it is counted, then by HSE06's own states, at +3, +2, +1, 0 and −1, (+1/0) lies 0.69 eV inside the conduction band. The energy of so spread an electron depends on the cell. At its one k-point, the perfect crystal's lowest empty level lies 0.92 eV above the conduction-band bottom, and the electron gains up to 0.10 eV by exchange with itself.", "A shallow level's depth isn't the hybrid's own, since the model takes the mass and permittivity that the study in r²SCAN used."], "on DD-RSH-CAM": ["Our DFT code then relaxed the perfect cell and six of the defect's structures in DD-RSH-CAM, on the same lattice. The perfect cell's atoms hardly moved. The valence-band top is the perfect cell's highest level, moved by DD-RSH-CAM's step from its k-point to the true top, and the gap of 2.7 eV is DD-RSH-CAM's by our DFT code. DD-RSH-CAM's share of exact exchange falls from 100% at short range to 18% at long range, which is the inverse of the crystal's electronic permittivity, and is half way between at 0.4 Å.", "At each structure's end our DFT code searched for a lower electronic state, with the net spin free. The atoms were held in that search, so it can miss a state that is lower only once they have moved. For the states that count it found none more than 0.03 eV lower.", "With r²SCAN, VASP also relaxed the states that are stable or nearly so in a larger supercell, of 128 atoms whose images lie 16.6 Å apart, and corrected them likewise. That changed their energies by −0.04 eV at +1. DD-RSH-CAM wasn't run in that cell, and its energies at those charges are given the same changes. Any other charge takes the change of the nearest one that was repeated.", "As the Fermi level rises through the gap, the defect's charge goes from +1 to 0. (+1/0) is shallow: no deeper state of its electron was found, and a hydrogen-like model with a calculated band mass of 0.17 free-electron masses binds it by roughly 0.027 eV. No negative state was found to be stable in the gap.", "Counting from the valence-band top, the study from r²SCAN's energies, in HSE06's gap of 2.1 eV, has (+1/0) shallow, about 0.027 eV from the conduction-band bottom by a hydrogen-like model.", "At a charge of +1, it has 2 S at 2.30 Å and 1 Cd at 2.65 Å, and one Cd atom has moved 1.0 Å away from it.", "In DD-RSH-CAM some of the charge is in a band at a charge of 0, so that state is left out.", "The defect's own relaxation in DD-RSH-CAM gained 0.12 eV at +3, 0.07 eV at +2, 0.01 eV at +1 and 0.01 eV at −1.", "Where Au has a partly filled d or f shell, its levels are less sure, since its starting structures and spins come from semilocal functionals, and a hybrid too can misplace such a shell.", "These further numbers aren't settled. A state at a charge of 0 isn't counted, since some of the charge is in a band. If it is counted, then by DD-RSH-CAM's own states, at +3, +2, +1, 0 and −1, (+1/0) lies 0.52 eV inside the conduction band. The energy of so spread an electron depends on the cell. At its one k-point, the perfect crystal's lowest empty level lies 0.96 eV above the conduction-band bottom, and the electron gains up to 0.29 eV by exchange with itself.", "A shallow level's depth isn't the hybrid's own, since the model takes the mass and permittivity that the study in r²SCAN used."]}, "run_times": ["HSE06 single point, with a search for lower states, in our DFT code (54 atoms): 259 s on 8 vCPUs (AMD EPYC).", "HSE06 relaxation, with a search for lower states, in our DFT code, 7 runs (54 to 55 atoms): 117 to 2,219 s each on 8 vCPUs (AMD EPYC, Intel Xeon).", "HSE06 band edges of the host in our DFT code (2 atoms): 27 s on 16 vCPUs (Intel Xeon).", "DD-RSH-CAM single point, with a search for lower states, in our DFT code (54 atoms): 482 s on 8 vCPUs (Intel Xeon).", "DD-RSH-CAM relaxation, with a search for lower states, in our DFT code, 7 runs (54 to 55 atoms): 222 to 1,391 s each on 8 vCPUs (AMD EPYC, Intel Xeon).", "DD-RSH-CAM band edges of the host in our DFT code (2 atoms): 34 s on 16 vCPUs (Intel Xeon).", "HSE06 single point of a reference in our DFT code (1 atoms): 9 s on 8 vCPUs (AMD EPYC).", "r²SCAN single point, with a search for lower states, in our DFT code, 2 runs (54 to 55 atoms): 61 to 88 s each on 8 vCPUs (Intel Xeon).", "r²SCAN single point of a reference in our DFT code (1 atoms): 3 s on 8 vCPUs (AMD EPYC)."]}